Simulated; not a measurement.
{"material": "amorphous GeMgO₃ on GaN", "family": "amorphous insulators on GaN and silicon carbide", "design": {"channel": "GaN", "host": "Ge", "guest": "Mg", "share": 0.5, "nitrogen": 0}, "what": "one periodic stack of amorphous GeMgO₃ and GaN(0001), with two interfaces", "formula": "Ga120Mg25Ge25H18N120O84", "method": "Quenched from the melt with the learned potential PET-MAD, and partly relaxed in r²SCAN with the channel's inner planes held. The barriers use this stack's line-up, HSE06 edges for the channel, and dielectric-dependent PBE0 edges for the vibrating glass. The channel is two mirrored halves, whose backs are capped with hydrogen and face each other across a gap.", "check_against_measurements": {"summary": "Barriers for holes were compared with 18 photoemission values from three groups, mostly of simple oxides on GaN. A change of insulator within one group's values was 0.63 eV off, against 1.03 eV for predicting no change, but among the metal oxides alone it was hardly better than predicting no change. Barriers for electrons failed the same check (1.6 eV off, no better than no change), and oxynitrides, the interface's own dipole and the other properties are unchecked.", "properties": {"barrier for holes": {"bar": "missed, with an error in a change of 0.63 eV, where 0.5 was allowed and predicting no change gives 1.03", "least_change_taken_as_resolved": "0.65 eV"}}, "failed": {"barrier for electrons": "an error in a change of 1.63 eV, against a bar of 0.50 and 1.60 for predicting no change"}}, "known_limit": "Against 12 measured cases on GaN and SiC, ten of this method's conduction edges were within about 0.8 eV, as often high as low. MgO's was about 3 eV too low, and that of an oxide of Al and Ti 1.5 eV too high. So a change in the barrier for electrons between insulators was no better than predicting none.", "caveats": ["By our own rule, a cell is partly crystallised if its cations' strongest Bragg peak is over half a perfect crystal's. Glassy ones have 0.15 to 0.4 of it, and some lie between.", "The hybrid's gaps of these glasses can miss those of real films by about 2 eV either way. Silica's is 9.9 eV against a measured 8.9 (Afanas'ev and Stesmans, 2000), and MgO's barriers on GaN are 2.3 eV for holes and 0.1 for electrons, against a measured 1.2 and 2.8 (Supardan and colleagues, 2019)."], "against_photoemission": "This very pair wasn't compared. In the check's MgO on GaN, the insulator's conduction edge over the channel's valence edge is 2.91 eV below one group's measured value, and the barrier for holes is 1.12 eV above one group's measured value. This design may miss by another amount.", "quench_ps": 14.1, "partly_crystallised": false, "strongest_bragg_peak_of_the_cations": 0.206, "barriers_ev": {"electrons": 1.317, "holes": 1.454}, "r2scan_gap_at_one_k_point_ev": 1.921, "largest_force_left_ev_angstrom": 0.175, "structure_from_learned_potential": {"lattice_angstrom": [[9.567, 5.524, 0.0], [-9.567, 5.524, 0.0], [0.0, 0.0, 46.669]], "sites_fractional": [["Ga", 0.9969, 0.4993, 0.5999], ["Ga", 0.178, 0.841, 0.6001], ["Ga", 0.0059, 0.9963, 0.5994], ["Ga", 0.1664, 0.3335, 0.6019], ["Ga", 0.3359, 0.6654, 0.601], ["Ga", 0.341, 0.1699, 0.5993], ["Ga", 0.5013, 0.503, 0.6021], ["Ga", 0.6658, 0.8311, 0.6033], ["Ga", 0.5058, 0.0017, 0.6022], ["Ga", 0.6692, 0.3363, 0.6007], ["Ga", 0.8319, 0.6662, 0.5997], ["Ga", 0.8383, 0.1629, 0.6024], ["N", 0.1686, 0.6672, 0.5884], ["N", 0.3434, 0.0053, 0.5861], ["N", 0.1701, 0.1684, 0.5878], ["N", 0.332, 0.4976, 0.5875], ["N", 0.502, 0.8339, 0.5878], ["N", 0.5031, 0.3393, 0.5869], ["N", 0.6648, 0.6678, 0.5874], ["N", 0.8352, 0.9939, 0.588], ["N", 0.6732, 0.169, 0.5885], ["N", 0.8331, 0.5019, 0.5862], ["N", 0.0056, 0.8298, 0.5867], ["N", 0.0, 0.3315, 0.5879], ["Ga", 0.1672, 0.6668, 0.5458], ["Ga", 0.3352, 0.0008, 0.545], ["Ga", 0.1673, 0.1675, 0.5456], ["Ga", 0.3332, 0.4994, 0.5458], ["Ga", 0.5007, 0.8337, 0.546], ["Ga", 0.5007, 0.3349, 0.5454], ["Ga", 0.6657, 0.667, 0.5457], ["Ga", 0.8327, 0.9985, 0.5459], ["Ga", 0.6675, 0.1669, 0.5462], ["Ga", 0.8329, 0.5002, 0.545], ["Ga", 0.0007, 0.8325, 0.5451], ["Ga", 0.9998, 0.3324, 0.5458], ["N", 0.0, 0.5, 0.5318], ["N", 0.1667, 0.8333, 0.5318], ["N", 0.0, 0.0, 0.5318], ["N", 0.1667, 0.3333, 0.5318], ["N", 0.3333, 0.6667, 0.5318], ["N", 0.3333, 0.1667, 0.5318], ["N", 0.5, 0.5, 0.5318], ["N", 0.6667, 0.8333, 0.5318], ["N", 0.5, 0.0, 0.5318], ["N", 0.6667, 0.3333, 0.5318], ["N", 0.8333, 0.6667, 0.5318], ["N", 0.8333, 0.1667, 0.5318], ["Ga", 0.0, 0.5, 0.4899], ["Ga", 0.1667, 0.8333, 0.4899], ["Ga", 0.0, 0.0, 0.4899], ["Ga", 0.1667, 0.3333, 0.4899], ["Ga", 0.3333, 0.6667, 0.4899], ["Ga", 0.3333, 0.1667, 0.4899], ["Ga", 0.5, 0.5, 0.4899], ["Ga", 0.6667, 0.8333, 0.4899], ["Ga", 0.5, 0.0, 0.4899], ["Ga", 0.6667, 0.3333, 0.4899], ["Ga", 0.8333, 0.6667, 0.4899], ["Ga", 0.8333, 0.1667, 0.4899], ["N", 0.1667, 0.6667, 0.4762], ["N", 0.3333, 1.0, 0.4762], ["N", 0.1667, 0.1667, 0.4762], ["N", 0.3333, 0.5, 0.4762], ["N", 0.5, 0.8333, 0.4762], ["N", 0.5, 0.3333, 0.4762], ["N", 0.6667, 0.6667, 0.4762], ["N", 0.8333, 1.0, 0.4762], ["N", 0.6667, 0.1667, 0.4762], ["N", 0.8333, 0.5, 0.4762], ["N", 0.0, 0.8333, 0.4762], ["N", 1.0, 0.3333, 0.4762], ["Ga", 0.1667, 0.6667, 0.4343], ["Ga", 0.3333, 1.0, 0.4343], ["Ga", 0.1667, 0.1667, 0.4343], ["Ga", 0.3333, 0.5, 0.4343], ["Ga", 0.5, 0.8333, 0.4343], ["Ga", 0.5, 0.3333, 0.4343], ["Ga", 0.6667, 0.6667, 0.4343], ["Ga", 0.8333, 1.0, 0.4343], ["Ga", 0.6667, 0.1667, 0.4343], ["Ga", 0.8333, 0.5, 0.4343], ["Ga", 0.0, 0.8333, 0.4343], ["Ga", 1.0, 0.3333, 0.4343], ["N", 0.0, 0.5, 0.4205], ["N", 0.1667, 0.8333, 0.4205], ["N", 0.0, 0.0, 0.4205], ["N", 0.1667, 0.3333, 0.4205], ["N", 0.3333, 0.6667, 0.4205], ["N", 0.3333, 0.1667, 0.4205], ["N", 0.5, 0.5, 0.4205], ["N", 0.6667, 0.8333, 0.4205], ["N", 0.5, 0.0, 0.4205], ["N", 0.6667, 0.3333, 0.4205], ["N", 0.8333, 0.6667, 0.4205], ["N", 0.8333, 0.1667, 0.4205], ["Ga", 0.0, 0.5, 0.3786], ["Ga", 0.1667, 0.8333, 0.3786], ["Ga", 0.0, 0.0, 0.3786], ["Ga", 0.1667, 0.3333, 0.3786], ["Ga", 0.3333, 0.6667, 0.3786], ["Ga", 0.3333, 0.1667, 0.3786], ["Ga", 0.5, 0.5, 0.3786], ["Ga", 0.6667, 0.8333, 0.3786], ["Ga", 0.5, 0.0, 0.3786], ["Ga", 0.6667, 0.3333, 0.3786], ["Ga", 0.8333, 0.6667, 0.3786], ["Ga", 0.8333, 0.1667, 0.3786], ["N", 0.1667, 0.6667, 0.3649], ["N", 0.3333, 1.0, 0.3649], ["N", 0.1667, 0.1667, 0.3649], ["N", 0.3333, 0.5, 0.3649], ["N", 0.5, 0.8333, 0.3649], ["N", 0.5, 0.3333, 0.3649], ["N", 0.6667, 0.6667, 0.3649], ["N", 0.8333, 1.0, 0.3649], ["N", 0.6667, 0.1667, 0.3649], ["N", 0.8333, 0.5, 0.3649], ["N", 0.0, 0.8333, 0.3649], ["N", 1.0, 0.3333, 0.3649], ["H", 0.3333, 1.0, 0.343], ["H", 0.1667, 0.1667, 0.343], ["H", 0.3333, 0.5, 0.343], ["H", 0.5, 0.8333, 0.343], ["H", 0.6667, 0.6667, 0.343], ["H", 0.6667, 0.1667, 0.343], ["H", 0.8333, 0.5, 0.343], ["H", 0.0, 0.8333, 0.343], ["H", 1.0, 0.3333, 0.343], ["Ga", 0.0002, 0.5026, 0.9986], ["Ga", 0.1648, 0.8335, 0.9995], ["Ga", 0.994, 0.9934, 0.0003], ["Ga", 0.1612, 0.3284, 0.0013], ["Ga", 0.3321, 0.6631, 0.9985], ["Ga", 0.3309, 0.1708, 0.0007], ["Ga", 0.5027, 0.5002, 0.0011], ["Ga", 0.6647, 0.8326, 0.0006], ["Ga", 0.4983, 0.003, 0.9994], ["Ga", 0.6683, 0.3329, 0.0024], ["Ga", 0.833, 0.6649, 0.0028], ["Ga", 0.8297, 0.1667, 0.0004], ["N", 0.1719, 0.6715, 0.0132], ["N", 0.3315, 0.0023, 0.0128], ["N", 0.1604, 0.1612, 0.0139], ["N", 0.332, 0.4969, 0.0133], ["N", 0.4964, 0.8337, 0.0124], ["N", 0.4999, 0.3335, 0.0141], ["N", 0.6665, 0.6682, 0.0148], ["N", 0.8306, 0.9996, 0.0134], ["N", 0.6637, 0.1643, 0.0147], ["N", 0.8338, 0.4989, 0.0149], ["N", 0.0003, 0.8324, 0.0147], ["N", 0.9965, 0.3317, 0.0137], ["Ga", 0.1676, 0.6674, 0.0551], ["Ga", 0.333, 0.9998, 0.0552], ["Ga", 0.1656, 0.1657, 0.0558], ["Ga", 0.3332, 0.5001, 0.0555], ["Ga", 0.499, 0.8333, 0.0551], ["Ga", 0.5001, 0.3334, 0.056], ["Ga", 0.6668, 0.6671, 0.0563], ["Ga", 0.8332, 0.0002, 0.0556], ["Ga", 0.6664, 0.1659, 0.0561], ["Ga", 0.8343, 0.4998, 0.0562], ["Ga", 0.0008, 0.8336, 0.0561], ["Ga", 0.9992, 0.3334, 0.0555], ["N", 0.0, 0.5, 0.0694], ["N", 0.1667, 0.8333, 0.0694], ["N", 0.0, 0.0, 0.0694], ["N", 0.1667, 0.3333, 0.0694], ["N", 0.3333, 0.6667, 0.0694], ["N", 0.3333, 0.1667, 0.0694], ["N", 0.5, 0.5, 0.0694], ["N", 0.6667, 0.8333, 0.0694], ["N", 0.5, 0.0, 0.0694], ["N", 0.6667, 0.3333, 0.0694], ["N", 0.8333, 0.6667, 0.0694], ["N", 0.8333, 0.1667, 0.0694], ["Ga", 0.0, 0.5, 0.1113], ["Ga", 0.1667, 0.8333, 0.1113], ["Ga", 0.0, 0.0, 0.1113], ["Ga", 0.1667, 0.3333, 0.1113], ["Ga", 0.3333, 0.6667, 0.1113], ["Ga", 0.3333, 0.1667, 0.1113], ["Ga", 0.5, 0.5, 0.1113], ["Ga", 0.6667, 0.8333, 0.1113], ["Ga", 0.5, 0.0, 0.1113], ["Ga", 0.6667, 0.3333, 0.1113], ["Ga", 0.8333, 0.6667, 0.1113], ["Ga", 0.8333, 0.1667, 0.1113], ["N", 0.1667, 0.6667, 0.125], ["N", 0.3333, 1.0, 0.125], ["N", 0.1667, 0.1667, 0.125], ["N", 0.3333, 0.5, 0.125], ["N", 0.5, 0.8333, 0.125], ["N", 0.5, 0.3333, 0.125], ["N", 0.6667, 0.6667, 0.125], ["N", 0.8333, 1.0, 0.125], ["N", 0.6667, 0.1667, 0.125], ["N", 0.8333, 0.5, 0.125], ["N", 0.0, 0.8333, 0.125], ["N", 1.0, 0.3333, 0.125], ["Ga", 0.1667, 0.6667, 0.167], ["Ga", 0.3333, 1.0, 0.167], ["Ga", 0.1667, 0.1667, 0.167], ["Ga", 0.3333, 0.5, 0.167], ["Ga", 0.5, 0.8333, 0.167], ["Ga", 0.5, 0.3333, 0.167], ["Ga", 0.6667, 0.6667, 0.167], ["Ga", 0.8333, 1.0, 0.167], ["Ga", 0.6667, 0.1667, 0.167], ["Ga", 0.8333, 0.5, 0.167], ["Ga", 0.0, 0.8333, 0.167], ["Ga", 1.0, 0.3333, 0.167], ["N", 0.0, 0.5, 0.1807], ["N", 0.1667, 0.8333, 0.1807], ["N", 0.0, 0.0, 0.1807], ["N", 0.1667, 0.3333, 0.1807], ["N", 0.3333, 0.6667, 0.1807], ["N", 0.3333, 0.1667, 0.1807], ["N", 0.5, 0.5, 0.1807], ["N", 0.6667, 0.8333, 0.1807], ["N", 0.5, 0.0, 0.1807], ["N", 0.6667, 0.3333, 0.1807], ["N", 0.8333, 0.6667, 0.1807], ["N", 0.8333, 0.1667, 0.1807], ["Ga", 0.0, 0.5, 0.2226], ["Ga", 0.1667, 0.8333, 0.2226], ["Ga", 0.0, 0.0, 0.2226], ["Ga", 0.1667, 0.3333, 0.2226], ["Ga", 0.3333, 0.6667, 0.2226], ["Ga", 0.3333, 0.1667, 0.2226], ["Ga", 0.5, 0.5, 0.2226], ["Ga", 0.6667, 0.8333, 0.2226], ["Ga", 0.5, 0.0, 0.2226], ["Ga", 0.6667, 0.3333, 0.2226], ["Ga", 0.8333, 0.6667, 0.2226], ["Ga", 0.8333, 0.1667, 0.2226], ["N", 0.1667, 0.6667, 0.2363], ["N", 0.3333, 1.0, 0.2363], ["N", 0.1667, 0.1667, 0.2363], ["N", 0.3333, 0.5, 0.2363], ["N", 0.5, 0.8333, 0.2363], ["N", 0.5, 0.3333, 0.2363], ["N", 0.6667, 0.6667, 0.2363], ["N", 0.8333, 1.0, 0.2363], ["N", 0.6667, 0.1667, 0.2363], ["N", 0.8333, 0.5, 0.2363], ["N", 0.0, 0.8333, 0.2363], ["N", 1.0, 0.3333, 0.2363], ["H", 0.3333, 1.0, 0.2582], ["H", 0.1667, 0.1667, 0.2582], ["H", 0.3333, 0.5, 0.2582], ["H", 0.5, 0.8333, 0.2582], ["H", 0.6667, 0.6667, 0.2582], ["H", 0.6667, 0.1667, 0.2582], ["H", 0.8333, 0.5, 0.2582], ["H", 0.0, 0.8333, 0.2582], ["H", 1.0, 0.3333, 0.2582], ["Mg", 0.6959, 0.7861, 0.8365], ["Mg", 0.5572, 0.4058, 0.7313], ["Ge", 0.4793, 0.2536, 0.8237], ["O", 0.5336, 0.5542, 0.7501], ["O", 0.417, 0.7308, 0.6911], ["O", 0.7004, 0.9863, 0.6956], ["O", 0.0149, 0.7526, 0.8309], ["O", 0.6675, 0.2044, 0.9097], ["O", 0.6774, 0.2199, 0.7897], ["O", 0.3273, 0.1933, 0.9609], ["O", 0.6815, 0.3307, 0.9627], ["O", 0.3703, 0.1758, 0.6386], ["O", 0.9946, 0.545, 0.8606], ["Ge", 0.5267, 0.0777, 0.7776], ["Ge", 0.0191, 0.6037, 0.8224], ["Ge", 0.5023, 0.5396, 0.7881], ["Mg", 0.9483, 0.7652, 0.8703], ["O", 0.2064, 0.4838, 0.86], ["O", 0.9094, 0.9055, 0.6844], ["O", 0.0336, 0.2526, 0.6945], ["Mg", 0.1968, 0.9455, 0.8292], ["O", 0.4532, 0.3671, 0.8], ["Mg", 0.559, 0.2538, 0.8848], ["Mg", 0.1534, 0.4814, 0.9424], ["Mg", 0.3283, 0.0335, 0.9402], ["O", 0.6298, 0.313, 0.8436], ["O", 0.4981, 0.0417, 0.9596], ["O", 0.3663, 0.2674, 0.7396], ["Ge", 0.8703, 0.6548, 0.744], ["O", 0.0156, 0.679, 0.7226], ["O", 0.3704, 0.1241, 0.9029], ["O", 0.5394, 0.523, 0.9615], ["O", 0.1759, 0.6323, 0.8073], ["O", 0.6518, 0.3653, 0.6383], ["Ge", 0.2817, 0.3974, 0.8785], ["Mg", 0.8199, 0.3714, 0.7685], ["Mg", 0.7364, 0.83, 0.7055], ["O", 0.1463, 0.3085, 0.6419], ["O", 0.8437, 0.982, 0.8454], ["O", 0.3636, 0.5609, 0.7969], ["O", 0.749, 0.4797, 0.7484], ["Ge", 0.2296, 0.2445, 0.9386], ["O", 0.556, 0.6698, 0.9097], ["O", 0.9446, 0.768, 0.9116], ["O", 0.2243, 0.1111, 0.684], ["O", 0.1257, 0.5469, 0.6815], ["Mg", 0.3206, 0.6297, 0.8317], ["O", 0.4505, 0.4819, 0.8634], ["O", 0.8395, 0.112, 0.6408], ["O", 0.6359, 0.8228, 0.6444], ["O", 0.0312, 0.5229, 0.9617], ["Ge", 0.9758, 0.5567, 0.6692], ["Mg", 0.0425, 0.1049, 0.6688], ["O", 0.8553, 0.9922, 0.7712], ["O", 0.4047, 0.1136, 0.7967], ["O", 0.657, 0.687, 0.7995], ["O", 0.0466, 0.9773, 0.6377], ["O", 0.5217, 0.9324, 0.7947], ["O", 0.7873, 0.1354, 0.9609], ["O", 0.4849, 0.516, 0.6418], ["O", 0.7733, 0.0132, 0.9024], ["O", 0.0002, 0.7485, 0.7722], ["Mg", 0.3995, 0.336, 0.6656], ["O", 0.3087, 0.4254, 0.6883], ["O", 0.3415, 0.6577, 0.6407], ["O", 0.1258, 0.0475, 0.8039], ["O", 0.8842, 0.2554, 0.7486], ["O", 0.0429, 0.7381, 0.6687], ["Mg", 0.7016, 0.4966, 0.9422], ["Mg", 0.8104, 0.9858, 0.9398], ["Mg", 0.2706, 0.1778, 0.7757], ["Mg", 0.0111, 0.9488, 0.77], ["O", 0.2874, 0.5279, 0.7373], ["O", 0.35, 0.9595, 0.6897], ["Ge", 0.1459, 0.8066, 0.746], ["Mg", 0.841, 0.1882, 0.7093], ["Mg", 0.6934, 0.8123, 0.7668], ["O", 0.5748, 0.6378, 0.6942], ["O", 0.8132, 0.6851, 0.6384], ["O", 0.3529, 0.1637, 0.8496], ["Ge", 0.6018, 0.5713, 0.8858], ["O", 0.0693, 0.3946, 0.9076], ["O", 0.3192, 0.3946, 0.9157], ["O", 0.3534, 0.6343, 0.958], ["O", 0.8925, 0.2574, 0.8608], ["O", 0.5313, 0.0052, 0.642], ["O", 0.8234, 0.4769, 0.6894], ["Ge", 0.6761, 0.3336, 0.6729], ["O", 0.6258, 0.4478, 0.9039], ["O", 0.1047, 0.9562, 0.8654], ["Ge", 0.5173, 0.6578, 0.9458], ["Mg", 0.3458, 0.104, 0.7191], ["O", 0.6482, 0.8194, 0.9605], ["Ge", 0.4919, 0.6657, 0.6604], ["Ge", 0.4527, 0.6333, 0.7221], ["O", 0.1503, 0.312, 0.9614], ["Ge", 0.788, 0.0697, 0.8685], ["O", 0.7394, 0.6844, 0.8648], ["Ge", 0.9828, 0.8161, 0.9459], ["Ge", 0.2893, 0.0262, 0.6612], ["Ge", 0.6819, 0.0354, 0.6602], ["Ge", 0.2266, 0.104, 0.8821], ["O", 0.1556, 0.8703, 0.9597], ["O", 0.7192, 0.2043, 0.6797], ["O", 0.1831, 0.9794, 0.7454], ["O", 0.1105, 0.203, 0.7582], ["O", 0.9523, 0.9511, 0.9609], ["Mg", 0.7816, 0.2743, 0.8264], ["O", 0.5135, 0.7757, 0.8423], ["O", 0.5598, 0.8006, 0.7384], ["Mg", 0.0338, 0.1151, 0.8302], ["O", 0.5015, 0.0718, 0.741], ["Mg", 0.2285, 0.3266, 0.7279], ["Mg", 0.471, 0.903, 0.7194], ["Mg", 0.2651, 0.6231, 0.7711], ["Ge", 0.9432, 0.8182, 0.6578], ["Ge", 0.4986, 0.921, 0.8333], ["O", 0.8889, 0.4585, 0.8054], ["O", 0.3351, 0.888, 0.8416], ["O", 0.1333, 0.0994, 0.9172], ["Ge", 0.9515, 0.1771, 0.7724], ["O", 0.6453, 0.0696, 0.8492], ["O", 0.5331, 0.3147, 0.6928], ["Ge", 0.1515, 0.4013, 0.6737], ["O", 0.2876, 0.7836, 0.7478], ["O", 0.954, 0.4655, 0.6379], ["O", 0.1719, 0.2263, 0.8668], ["O", 0.2455, 0.8808, 0.6381], ["O", 0.814, 0.7743, 0.7392], ["Mg", 0.2856, 0.7662, 0.6676], ["Ge", 0.665, 0.1779, 0.9451], ["O", 0.8474, 0.6636, 0.9635], ["O", 0.965, 0.2289, 0.8077], ["Ge", 0.0273, 0.4185, 0.8743]]}, "structure_after_r2scan": {"lattice_angstrom": [[9.567, 5.524, 0.0], [-9.567, 5.524, 0.0], [0.0, 0.0, 46.669]], "sites_fractional": [["Ga", 0.9957, 0.4982, 0.6], ["Ga", 0.1765, 0.8403, 0.6001], ["Ga", 0.0039, 0.9955, 0.5999], ["Ga", 0.1658, 0.3331, 0.6021], ["Ga", 0.3351, 0.6654, 0.6011], ["Ga", 0.3402, 0.1694, 0.5993], ["Ga", 0.5006, 0.5031, 0.6025], ["Ga", 0.6648, 0.8311, 0.6032], ["Ga", 0.5049, 0.0011, 0.6023], ["Ga", 0.668, 0.3359, 0.601], ["Ga", 0.8308, 0.6658, 0.5999], ["Ga", 0.837, 0.1629, 0.6025], ["N", 0.1674, 0.6666, 0.5884], ["N", 0.3426, 0.0049, 0.5861], ["N", 0.1688, 0.1673, 0.5879], ["N", 0.3314, 0.4975, 0.5876], ["N", 0.5012, 0.8337, 0.5876], ["N", 0.5023, 0.3393, 0.587], ["N", 0.6641, 0.6676, 0.5874], ["N", 0.8344, 0.9943, 0.588], ["N", 0.6722, 0.1691, 0.5885], ["N", 0.8321, 0.5014, 0.5864], ["N", 0.0045, 0.8297, 0.5867], ["N", 0.9995, 0.3311, 0.5879], ["Ga", 0.167, 0.6667, 0.546], ["Ga", 0.3354, 0.0009, 0.545], ["Ga", 0.1671, 0.1674, 0.5458], ["Ga", 0.3332, 0.4993, 0.546], ["Ga", 0.5006, 0.8338, 0.546], ["Ga", 0.5007, 0.3351, 0.5456], ["Ga", 0.6655, 0.6669, 0.5458], ["Ga", 0.8326, 0.9986, 0.5461], ["Ga", 0.6674, 0.167, 0.5463], ["Ga", 0.8328, 0.5002, 0.5452], ["Ga", 0.0005, 0.8325, 0.5453], ["Ga", 0.9998, 0.3323, 0.5459], ["N", 0.0, 0.5, 0.5318], ["N", 0.1667, 0.8333, 0.5318], ["N", 0.0, 0.0, 0.5318], ["N", 0.1667, 0.3333, 0.5318], ["N", 0.3333, 0.6667, 0.5318], ["N", 0.3333, 0.1667, 0.5318], ["N", 0.5, 0.5, 0.5318], ["N", 0.6667, 0.8333, 0.5318], ["N", 0.5, 0.0, 0.5318], ["N", 0.6667, 0.3333, 0.5318], ["N", 0.8333, 0.6667, 0.5318], ["N", 0.8333, 0.1667, 0.5318], ["Ga", 0.0, 0.5, 0.4899], ["Ga", 0.1667, 0.8333, 0.4899], ["Ga", 0.0, 0.0, 0.4899], ["Ga", 0.1667, 0.3333, 0.4899], ["Ga", 0.3333, 0.6667, 0.4899], ["Ga", 0.3333, 0.1667, 0.4899], ["Ga", 0.5, 0.5, 0.4899], ["Ga", 0.6667, 0.8333, 0.4899], ["Ga", 0.5, 0.0, 0.4899], ["Ga", 0.6667, 0.3333, 0.4899], ["Ga", 0.8333, 0.6667, 0.4899], ["Ga", 0.8333, 0.1667, 0.4899], ["N", 0.1667, 0.6667, 0.4762], ["N", 0.3333, 1.0, 0.4762], ["N", 0.1667, 0.1667, 0.4762], ["N", 0.3333, 0.5, 0.4762], ["N", 0.5, 0.8333, 0.4762], ["N", 0.5, 0.3333, 0.4762], ["N", 0.6667, 0.6667, 0.4762], ["N", 0.8333, 1.0, 0.4762], ["N", 0.6667, 0.1667, 0.4762], ["N", 0.8333, 0.5, 0.4762], ["N", 0.0, 0.8333, 0.4762], ["N", 1.0, 0.3333, 0.4762], ["Ga", 0.1667, 0.6667, 0.4343], ["Ga", 0.3333, 1.0, 0.4343], ["Ga", 0.1667, 0.1667, 0.4343], ["Ga", 0.3333, 0.5, 0.4343], ["Ga", 0.5, 0.8333, 0.4343], ["Ga", 0.5, 0.3333, 0.4343], ["Ga", 0.6667, 0.6667, 0.4343], ["Ga", 0.8333, 1.0, 0.4343], ["Ga", 0.6667, 0.1667, 0.4343], ["Ga", 0.8333, 0.5, 0.4343], ["Ga", 0.0, 0.8333, 0.4343], ["Ga", 1.0, 0.3333, 0.4343], ["N", 0.0, 0.5, 0.4205], ["N", 0.1667, 0.8333, 0.4205], ["N", 0.0, 0.0, 0.4205], ["N", 0.1667, 0.3333, 0.4205], ["N", 0.3333, 0.6667, 0.4205], ["N", 0.3333, 0.1667, 0.4205], ["N", 0.5, 0.5, 0.4205], ["N", 0.6667, 0.8333, 0.4205], ["N", 0.5, 0.0, 0.4205], ["N", 0.6667, 0.3333, 0.4205], ["N", 0.8333, 0.6667, 0.4205], ["N", 0.8333, 0.1667, 0.4205], ["Ga", 0.0, 0.5, 0.3786], ["Ga", 0.1667, 0.8333, 0.3786], ["Ga", 0.0, 0.0, 0.3786], ["Ga", 0.1667, 0.3333, 0.3786], ["Ga", 0.3333, 0.6667, 0.3786], ["Ga", 0.3333, 0.1667, 0.3786], ["Ga", 0.5, 0.5, 0.3786], ["Ga", 0.6667, 0.8333, 0.3786], ["Ga", 0.5, 0.0, 0.3786], ["Ga", 0.6667, 0.3333, 0.3786], ["Ga", 0.8333, 0.6667, 0.3786], ["Ga", 0.8333, 0.1667, 0.3786], ["N", 0.1667, 0.6667, 0.3649], ["N", 0.3333, 1.0, 0.3649], ["N", 0.1667, 0.1667, 0.3649], ["N", 0.3333, 0.5, 0.3649], ["N", 0.5, 0.8333, 0.3649], ["N", 0.5, 0.3333, 0.3649], ["N", 0.6667, 0.6667, 0.3649], ["N", 0.8333, 1.0, 0.3649], ["N", 0.6667, 0.1667, 0.3649], ["N", 0.8333, 0.5, 0.3649], ["N", 0.0, 0.8333, 0.3649], ["N", 1.0, 0.3333, 0.3649], ["H", 0.3333, 1.0, 0.343], ["H", 0.1667, 0.1667, 0.343], ["H", 0.3333, 0.5, 0.343], ["H", 0.5, 0.8333, 0.343], ["H", 0.6667, 0.6667, 0.343], ["H", 0.6667, 0.1667, 0.343], ["H", 0.8333, 0.5, 0.343], ["H", 0.0, 0.8333, 0.343], ["H", 1.0, 0.3333, 0.343], ["Ga", 0.9998, 0.5012, 0.9974], ["Ga", 0.1649, 0.8353, 0.9988], ["Ga", 0.994, 0.9944, 0.0002], ["Ga", 0.1607, 0.3277, 0.0009], ["Ga", 0.3322, 0.6636, 0.9986], ["Ga", 0.3332, 0.1709, 0.0008], ["Ga", 0.5031, 0.5004, 0.0012], ["Ga", 0.6647, 0.8332, 0.0011], ["Ga", 0.4978, 0.0037, 0.9985], ["Ga", 0.6686, 0.3343, 0.0022], ["Ga", 0.8337, 0.666, 0.0023], ["Ga", 0.8292, 0.1672, 0.0004], ["N", 0.1702, 0.6712, 0.0124], ["N", 0.3317, 0.0019, 0.0128], ["N", 0.1618, 0.1617, 0.0137], ["N", 0.3317, 0.4967, 0.0132], ["N", 0.4961, 0.8346, 0.0124], ["N", 0.5009, 0.3345, 0.0144], ["N", 0.6673, 0.6688, 0.0149], ["N", 0.831, 0.0006, 0.0136], ["N", 0.663, 0.1648, 0.0145], ["N", 0.8354, 0.5002, 0.0146], ["N", 0.0007, 0.8335, 0.0145], ["N", 0.9968, 0.3317, 0.0136], ["Ga", 0.1671, 0.6674, 0.0546], ["Ga", 0.333, 0.9997, 0.0551], ["Ga", 0.1657, 0.1658, 0.0557], ["Ga", 0.333, 0.4998, 0.0554], ["Ga", 0.4987, 0.8337, 0.055], ["Ga", 0.5003, 0.3336, 0.0561], ["Ga", 0.6671, 0.6671, 0.0563], ["Ga", 0.8333, 0.0005, 0.0556], ["Ga", 0.666, 0.1659, 0.0559], ["Ga", 0.8346, 0.5001, 0.0559], ["Ga", 0.0008, 0.8336, 0.0559], ["Ga", 0.9992, 0.3335, 0.0553], ["N", 0.0, 0.5, 0.0694], ["N", 0.1667, 0.8333, 0.0694], ["N", 0.0, 0.0, 0.0694], ["N", 0.1667, 0.3333, 0.0694], ["N", 0.3333, 0.6667, 0.0694], ["N", 0.3333, 0.1667, 0.0694], ["N", 0.5, 0.5, 0.0694], ["N", 0.6667, 0.8333, 0.0694], ["N", 0.5, 0.0, 0.0694], ["N", 0.6667, 0.3333, 0.0694], ["N", 0.8333, 0.6667, 0.0694], ["N", 0.8333, 0.1667, 0.0694], ["Ga", 0.0, 0.5, 0.1113], ["Ga", 0.1667, 0.8333, 0.1113], ["Ga", 0.0, 0.0, 0.1113], ["Ga", 0.1667, 0.3333, 0.1113], ["Ga", 0.3333, 0.6667, 0.1113], ["Ga", 0.3333, 0.1667, 0.1113], ["Ga", 0.5, 0.5, 0.1113], ["Ga", 0.6667, 0.8333, 0.1113], ["Ga", 0.5, 0.0, 0.1113], ["Ga", 0.6667, 0.3333, 0.1113], ["Ga", 0.8333, 0.6667, 0.1113], ["Ga", 0.8333, 0.1667, 0.1113], ["N", 0.1667, 0.6667, 0.125], ["N", 0.3333, 1.0, 0.125], ["N", 0.1667, 0.1667, 0.125], ["N", 0.3333, 0.5, 0.125], ["N", 0.5, 0.8333, 0.125], ["N", 0.5, 0.3333, 0.125], ["N", 0.6667, 0.6667, 0.125], ["N", 0.8333, 1.0, 0.125], ["N", 0.6667, 0.1667, 0.125], ["N", 0.8333, 0.5, 0.125], ["N", 0.0, 0.8333, 0.125], ["N", 1.0, 0.3333, 0.125], ["Ga", 0.1667, 0.6667, 0.167], ["Ga", 0.3333, 1.0, 0.167], ["Ga", 0.1667, 0.1667, 0.167], ["Ga", 0.3333, 0.5, 0.167], ["Ga", 0.5, 0.8333, 0.167], ["Ga", 0.5, 0.3333, 0.167], ["Ga", 0.6667, 0.6667, 0.167], ["Ga", 0.8333, 1.0, 0.167], ["Ga", 0.6667, 0.1667, 0.167], ["Ga", 0.8333, 0.5, 0.167], ["Ga", 0.0, 0.8333, 0.167], ["Ga", 1.0, 0.3333, 0.167], ["N", 0.0, 0.5, 0.1807], ["N", 0.1667, 0.8333, 0.1807], ["N", 0.0, 0.0, 0.1807], ["N", 0.1667, 0.3333, 0.1807], ["N", 0.3333, 0.6667, 0.1807], ["N", 0.3333, 0.1667, 0.1807], ["N", 0.5, 0.5, 0.1807], ["N", 0.6667, 0.8333, 0.1807], ["N", 0.5, 0.0, 0.1807], ["N", 0.6667, 0.3333, 0.1807], ["N", 0.8333, 0.6667, 0.1807], ["N", 0.8333, 0.1667, 0.1807], ["Ga", 0.0, 0.5, 0.2226], ["Ga", 0.1667, 0.8333, 0.2226], ["Ga", 0.0, 0.0, 0.2226], ["Ga", 0.1667, 0.3333, 0.2226], ["Ga", 0.3333, 0.6667, 0.2226], ["Ga", 0.3333, 0.1667, 0.2226], ["Ga", 0.5, 0.5, 0.2226], ["Ga", 0.6667, 0.8333, 0.2226], ["Ga", 0.5, 0.0, 0.2226], ["Ga", 0.6667, 0.3333, 0.2226], ["Ga", 0.8333, 0.6667, 0.2226], ["Ga", 0.8333, 0.1667, 0.2226], ["N", 0.1667, 0.6667, 0.2363], ["N", 0.3333, 1.0, 0.2363], ["N", 0.1667, 0.1667, 0.2363], ["N", 0.3333, 0.5, 0.2363], ["N", 0.5, 0.8333, 0.2363], ["N", 0.5, 0.3333, 0.2363], ["N", 0.6667, 0.6667, 0.2363], ["N", 0.8333, 1.0, 0.2363], ["N", 0.6667, 0.1667, 0.2363], ["N", 0.8333, 0.5, 0.2363], ["N", 0.0, 0.8333, 0.2363], ["N", 1.0, 0.3333, 0.2363], ["H", 0.3333, 1.0, 0.2582], ["H", 0.1667, 0.1667, 0.2582], ["H", 0.3333, 0.5, 0.2582], ["H", 0.5, 0.8333, 0.2582], ["H", 0.6667, 0.6667, 0.2582], ["H", 0.6667, 0.1667, 0.2582], ["H", 0.8333, 0.5, 0.2582], ["H", 0.0, 0.8333, 0.2582], ["H", 1.0, 0.3333, 0.2582], ["Mg", 0.6848, 0.7912, 0.8373], ["Mg", 0.546, 0.3958, 0.7325], ["Ge", 0.469, 0.2671, 0.8224], ["O", 0.5303, 0.5537, 0.7477], ["O", 0.4148, 0.7358, 0.691], ["O", 0.6993, 0.9884, 0.6959], ["O", 0.0035, 0.7539, 0.8303], ["O", 0.6761, 0.2151, 0.9102], ["O", 0.6676, 0.2255, 0.7898], ["O", 0.34, 0.1988, 0.9614], ["O", 0.6824, 0.3345, 0.9627], ["O", 0.3681, 0.1766, 0.6386], ["O", 0.0056, 0.5587, 0.8606], ["Ge", 0.5147, 0.0893, 0.7772], ["Ge", 0.0189, 0.6109, 0.8219], ["Ge", 0.5234, 0.5659, 0.7854], ["Mg", 0.9387, 0.7751, 0.8695], ["O", 0.1856, 0.4486, 0.8504], ["O", 0.9016, 0.8989, 0.6857], ["O", 0.0235, 0.2488, 0.6939], ["Mg", 0.179, 0.9477, 0.8271], ["O", 0.5081, 0.4132, 0.8007], ["Mg", 0.5712, 0.266, 0.8853], ["Mg", 0.1607, 0.4795, 0.9418], ["Mg", 0.3226, 0.0384, 0.9366], ["O", 0.6092, 0.2991, 0.844], ["O", 0.4956, 0.0437, 0.9587], ["O", 0.3536, 0.2601, 0.7402], ["Ge", 0.8657, 0.6466, 0.7419], ["O", 0.0153, 0.6792, 0.7213], ["O", 0.3795, 0.1292, 0.8976], ["O", 0.5423, 0.5257, 0.9618], ["O", 0.1794, 0.6419, 0.8078], ["O", 0.6487, 0.3649, 0.6384], ["Ge", 0.2596, 0.3992, 0.8814], ["Mg", 0.8161, 0.3773, 0.7697], ["Mg", 0.7373, 0.8365, 0.7103], ["O", 0.1477, 0.3098, 0.642], ["O", 0.8384, 0.9833, 0.8468], ["O", 0.3792, 0.5799, 0.7941], ["O", 0.7423, 0.4732, 0.7471], ["Ge", 0.2354, 0.2415, 0.9394], ["O", 0.5576, 0.6791, 0.9107], ["O", 0.9355, 0.7699, 0.9111], ["O", 0.2179, 0.1073, 0.6833], ["O", 0.1219, 0.544, 0.6815], ["Mg", 0.3208, 0.6157, 0.8299], ["O", 0.43, 0.4968, 0.866], ["O", 0.8376, 0.1155, 0.641], ["O", 0.6353, 0.8259, 0.6438], ["O", 0.0273, 0.5072, 0.9603], ["Ge", 0.9722, 0.5537, 0.6693], ["Mg", 0.0335, 0.0985, 0.6701], ["O", 0.8379, 0.0021, 0.7667], ["O", 0.3925, 0.1279, 0.7947], ["O", 0.6664, 0.7287, 0.7971], ["O", 0.0358, 0.9729, 0.6383], ["O", 0.5223, 0.9452, 0.7946], ["O", 0.7855, 0.1358, 0.9612], ["O", 0.4827, 0.5185, 0.6421], ["O", 0.7692, 0.0167, 0.9034], ["O", 0.9925, 0.7293, 0.7721], ["Mg", 0.3936, 0.337, 0.6656], ["O", 0.3032, 0.4221, 0.6892], ["O", 0.3416, 0.661, 0.6406], ["O", 0.0848, 0.0236, 0.8017], ["O", 0.8821, 0.2681, 0.7489], ["O", 0.0398, 0.735, 0.6674], ["Mg", 0.7033, 0.5003, 0.9415], ["Mg", 0.8058, 0.9842, 0.9404], ["Mg", 0.2257, 0.1402, 0.7714], ["Mg", 0.938, 0.8934, 0.7747], ["O", 0.286, 0.5379, 0.7366], ["O", 0.3468, 0.9597, 0.6894], ["Ge", 0.1384, 0.8055, 0.7461], ["Mg", 0.8362, 0.1923, 0.7101], ["Mg", 0.6444, 0.8745, 0.7754], ["O", 0.5753, 0.6476, 0.694], ["O", 0.8084, 0.6812, 0.6384], ["O", 0.3172, 0.1909, 0.8432], ["Ge", 0.5889, 0.5732, 0.8861], ["O", 0.1302, 0.4396, 0.9011], ["O", 0.3251, 0.3895, 0.9172], ["O", 0.3526, 0.6339, 0.9583], ["O", 0.8835, 0.2639, 0.8637], ["O", 0.5311, 0.0076, 0.6418], ["O", 0.8187, 0.4777, 0.6891], ["Ge", 0.6697, 0.3334, 0.6732], ["O", 0.6233, 0.4544, 0.9033], ["O", 0.1021, 0.9621, 0.8646], ["Ge", 0.5173, 0.659, 0.9466], ["Mg", 0.3351, 0.1012, 0.7184], ["O", 0.647, 0.8208, 0.9612], ["Ge", 0.4931, 0.6716, 0.6606], ["Ge", 0.4529, 0.6406, 0.7219], ["O", 0.1463, 0.3046, 0.961], ["Ge", 0.7841, 0.0732, 0.8695], ["O", 0.7251, 0.6834, 0.8641], ["Ge", 0.9829, 0.8211, 0.9451], ["Ge", 0.2868, 0.0261, 0.6608], ["Ge", 0.6808, 0.0379, 0.6606], ["Ge", 0.2294, 0.1124, 0.88], ["O", 0.1551, 0.871, 0.9589], ["O", 0.7117, 0.2037, 0.6803], ["O", 0.1734, 0.9757, 0.7446], ["O", 0.112, 0.2301, 0.7609], ["O", 0.9503, 0.953, 0.961], ["Mg", 0.7709, 0.2699, 0.8266], ["O", 0.4995, 0.7813, 0.8421], ["O", 0.5534, 0.8071, 0.7391], ["Mg", 0.0266, 0.1168, 0.8303], ["O", 0.4961, 0.0764, 0.7406], ["Mg", 0.2334, 0.34, 0.7299], ["Mg", 0.4642, 0.9066, 0.7184], ["Mg", 0.2624, 0.6281, 0.7704], ["Ge", 0.9349, 0.8134, 0.6587], ["Ge", 0.4892, 0.9299, 0.8339], ["O", 0.8873, 0.4584, 0.8072], ["O", 0.3383, 0.9268, 0.8403], ["O", 0.1539, 0.0858, 0.92], ["Ge", 0.9452, 0.1845, 0.7725], ["O", 0.6438, 0.0719, 0.8495], ["O", 0.5262, 0.3144, 0.6928], ["Ge", 0.1467, 0.3974, 0.6741], ["O", 0.2849, 0.7904, 0.7484], ["O", 0.952, 0.4631, 0.6379], ["O", 0.1492, 0.2206, 0.8737], ["O", 0.2441, 0.8818, 0.6377], ["O", 0.8182, 0.7722, 0.7406], ["Mg", 0.2797, 0.7641, 0.6676], ["Ge", 0.6643, 0.1805, 0.9454], ["O", 0.851, 0.6661, 0.9631], ["O", 0.9393, 0.2173, 0.8088], ["Ge", 0.0351, 0.4254, 0.8693]]}, "definitions": "The barrier for holes is the channel's valence edge less the insulator's, and that for electrons is the insulator's conduction edge less the channel's. By our own rule, the glass's valence edge passes over one filled level for every 20 anions, which in oxides usually puts it 0.2 to 0.7 eV under the highest, and with nitrogen can put it further. Its conduction edge passes over up to as many empty levels that are spread over fewer than ten atoms.", "run_times": ["r²SCAN and HSE06 on the channel's crystal (4 atoms): 11 s on 16 vCPUs (Intel Xeon).", "melt, quench and vibrations of the glass with PET-MAD, 6 runs (120 atoms): 2,277 to 2,876 s each on 4 vCPUs (AMD EPYC).", "r²SCAN relaxation of the glass in the DFT code, 6 runs (120 atoms): 166 to 656 s each on 16 vCPUs (AMD EPYC, Intel Xeon).", "levels of the glass in the DFT code, once with HSE06 and twice with dielectric-dependent PBE0, 6 runs (120 atoms): 335 to 704 s each on 16 vCPUs (AMD EPYC).", "melt and quench of the insulator on the channel with PET-MAD, 10 runs (302 atoms): 1,591 to 2,232 s each on 16 vCPUs (AMD EPYC).", "r²SCAN relaxation of the stack in the DFT code, 10 runs (392 atoms): 380 to 859 s each on 16 vCPUs (AMD EPYC, Intel Xeon)."]}